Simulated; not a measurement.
{"material": "amorphous As₃₅Ge₁₅Se₅₀", "nominal_atomic_percent": {"As": 35.0, "Ge": 15.0, "Se": 50.0}, "how_its_cells_were_made": "A learned potential (a NEP) cooled 6 melts of about 100 atoms (starting temperature 1200 K) at 0.7 K/ps, under 0.3 GPa, and another, PET-MAD, annealed them. VASP, in r²SCAN+rVV10 without spin, then relaxed each glass's atoms and volume at 0 K. The melts were cooled under a load, which was chosen to bring six trial glasses near their measured densities. So fast a quench leaves more disorder than a real glass has, and the composition may really crystallise or unmix.", "cell": "Number 4 of 6. One cell's values scatter about the glass's.", "atoms_in_the_cell": {"As": 36, "Ge": 15, "Se": 51}, "structure": {"method": "A learned potential's quench, last relaxed in r²SCAN+rVV10 by our DFT code.", "cubic_cell_side_angstrom": 14.332, "positions_angstrom": {"As": [[9.54, 3.58, 14.16], [10.52, 13.66, 3.97], [12.75, 6.92, 0.79], [3.86, 7.68, 3.75], [0.05, 6.88, 7.88], [12.65, 1.06, 9.76], [6.25, 13.11, 3.9], [3.31, 2.4, 12.57], [12.56, 13.85, 5.44], [5.89, 13.17, 8.41], [10.61, 2.41, 9.27], [13.05, 7.16, 12.62], [7.53, 0.88, 3.76], [3.32, 4.99, 6.1], [4.33, 11.78, 1.75], [1.58, 3.26, 10.06], [5.25, 5.87, 4.9], [11.28, 2.25, 3.38], [8.21, 6.73, 1.88], [0.63, 11.34, 8.41], [3.69, 1.78, 7.87], [1.76, 5.81, 13.5], [12.94, 4.06, 4.01], [4.73, 4.04, 7.89], [12.41, 11.37, 5.66], [1.41, 8.54, 6.56], [2.7, 10.24, 9.43], [13.71, 2.91, 11.08], [4.53, 7.63, 12.46], [4.9, 1.07, 13.91], [11.24, 5.6, 11.94], [12.59, 4.12, 6.5], [6.68, 8.55, 13.37], [9.14, 8.24, 8.25], [9.37, 3.49, 2.33], [10.21, 5.72, 2.89]], "Ge": [[6.27, 0.59, 11.87], [5.85, 2.34, 4.88], [13.57, 10.1, 13.74], [5.37, 3.82, 12.01], [4.92, 9.18, 5.43], [7.86, 10.6, 10.61], [11.48, 9.07, 8.06], [1.74, 11.33, 11.43], [7.33, 9.97, 2.42], [10.94, 5.94, 6.39], [1.38, 12.54, 0.43], [3.74, 11.95, 7.94], [9.68, 13.87, 11.15], [0.02, 0.86, 2.64], [3.14, 7.05, 7.42]], "Se": [[0.55, 2.63, 4.15], [11.69, 0.51, 11.91], [1.73, 3.45, 14.04], [8.23, 14.28, 12.99], [6.19, 10.69, 12.29], [13.46, 12.44, 13.92], [11.77, 9.17, 12.5], [10.0, 11.53, 11.11], [0.53, 5.79, 1.24], [1.51, 7.62, 4.33], [11.38, 11.44, 7.84], [14.18, 13.15, 3.79], [7.72, 12.28, 2.09], [2.17, 1.05, 11.01], [6.55, 2.48, 10.46], [9.07, 5.54, 5.0], [11.86, 4.11, 13.71], [8.89, 0.11, 5.6], [1.68, 0.52, 0.99], [5.14, 13.2, 10.67], [12.6, 4.77, 10.06], [2.12, 11.1, 2.16], [1.26, 9.35, 12.75], [13.33, 9.14, 1.55], [12.41, 1.51, 1.42], [7.2, 9.33, 4.71], [1.39, 2.62, 7.78], [1.86, 13.39, 7.8], [1.93, 6.52, 9.42], [3.07, 12.54, 13.05], [8.5, 5.78, 13.98], [5.26, 4.05, 3.28], [7.28, 11.17, 8.37], [4.42, 14.03, 2.72], [5.47, 5.91, 10.98], [8.57, 8.31, 10.57], [9.78, 5.95, 8.48], [3.9, 1.09, 5.58], [14.03, 12.11, 10.51], [5.99, 3.2, 14.25], [5.54, 9.01, 1.13], [10.49, 11.26, 4.21], [9.3, 8.87, 1.65], [10.78, 2.53, 6.83], [9.2, 0.37, 9.0], [3.9, 6.4, 0.07], [3.69, 11.2, 5.65], [5.25, 8.16, 7.6], [11.94, 8.07, 5.9], [13.37, 8.46, 9.42], [6.76, 3.37, 6.82]]}}, "density": {"method": "The volume that VASP's r²SCAN+rVV10 gave after the learned potential's quench.", "known_error": "It was about 4% under the measured density in 32 chalcogenide glasses and films.", "g_per_cm3": 4.41}, "thermal_conductivity": {"method": "Calculated by the harmonic theory of Allen and Feldman, in r²SCAN+rVV10 without spin, by our plane-wave PAW DFT code. That relaxed the cell's atoms again at its volume, to 0.003 eV/Å, and found its force constants by perturbation theory, at 300 eV and Γ. They were interpolated to 4×4×4 wavevectors, with the long-ranged forces of the Born charges. A mode's diffusivity sums its couplings to the others by the heat flux, and we gave that sum's delta function a Gaussian's standard deviation of 0.4 meV, which is four spacings of the lower half of the modes. The modes have Bose–Einstein statistics, and the structure is frozen at every temperature. Anharmonicity, the long free paths of sound waves, any electrons' heat and a film's interfaces are left out.", "known_error": "It usually reads low, and it failed its check on changes. For about 35 chalcogenide glasses and films at room temperature, it gave a median of about 0.75 of the measured value, and 0.6 to 1.15 for eight in ten. Most bulk selenides read about 0.7, as did Ge₂Sb₂Te₅, the best-measured film, while one laboratory's films and two Te-rich glasses mostly read high. It followed the changes among bulk Ge–Ga–Se glasses, but among like tellurides it did worse than assuming none. Other temperatures are unchecked, and many such glasses soften or crystallise below 600 K.", "at_300_k_w_per_m_k": 0.151, "along_x_y_and_z_at_300_k_w_per_m_k": [0.141, 0.189, 0.123], "by_temperature_w_per_m_k": {"100 K": 0.135, "150 K": 0.144, "200 K": 0.148, "250 K": 0.15, "300 K": 0.151, "400 K": 0.152, "500 K": 0.153, "600 K": 0.153}}, "dielectric_response": {"method": "Perturbation theory in r²SCAN+rVV10 by our DFT code, on one shifted k-point, with the ions' part from the harmonic modes at Γ. One soft mode can dominate that part in a cell.", "known_error": "These weren't checked against measurements, and defect levels in a quenched cell's gap can inflate them. In 99 chalcogenide cells the electronic constant was a median 6% above that of a method in VASP, and the static one 9%. In this cell, the program warned that the k-points may be too few for this response.", "electronic_dielectric_constant": 8.13, "static_dielectric_constant": 10.8, "mean_born_charges_e": {"As": 0.72, "Ge": 2.32, "Se": -1.19}}, "run_times": ["r²SCAN+rVV10 relaxation, perturbation theory with a field and Allen–Feldman sums in our DFT code (102 atoms): 1,073 s on 16 vCPUs (AMD EPYC)."]}